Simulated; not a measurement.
{"formula": "BaPt2Ga", "space_group": "R-3m", "property": "Bader charges", "method": {"name": "r²SCAN, with Bader's analysis of the density", "program": "our DFT code", "known_error": "In our tests on over 100 crystals, our DFT code's and VASP's mean charges of an element differed by 0.01 e in the median, and by about 0.3 e at most, in perchlorates, where our DFT code's match a calculation with all the electrons."}, "notes": ["A Bader charge is not an oxidation state: in a salt it's usually smaller, and in an alloy it also counts how the atoms share the space.", "Our own script averages the atoms' charges, and gives any maximum of the density on a bond between two like atoms of a non-metal or metalloid to those atoms.", "Electrons between the atoms, as in an electride, count as an atom's unless the density has a maximum there.", "The values leave out spin–orbit coupling."], "structure": {"cell": {"a": 4.41, "c": 16.892}, "sites": [["Ba", "3a", 0, 0, 0], ["Pt", "6c", 0, 0, 0.1966], ["Ga", "3b", 0, 0, 0.5]], "relaxed_in": "r²SCAN", "starting_structure": "a calculated one from the Alexandria database"}, "values": {"mean_charges_e": {"Ba": 1.32, "Pt": -0.94, "Ga": 0.56}, "mean_basin_volumes_Å3": {"Ba": 27.3, "Pt": 25.7, "Ga": 16.1}}, "ground_state": {"method": "r²SCAN", "program": "our DFT code", "energy_above_hull_meV_per_atom": 57, "magnetic_order": "none"}, "run_times": {"this_property": ["Our DFT code, r²SCAN single point with Bader charges (4 atoms, 2,560 k-points): 14 s on 4 vCPUs (AMD EPYC)."]}}